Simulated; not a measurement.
{"formula": "MnO2", "space_group": "I4/m", "property": "lattice thermal conductivity", "of": {"temperature_K": 600}, "method": {"name": "the phonons' Boltzmann equation with three-phonon, four-phonon and isotope scattering but none by spins, and wave-like tunnelling between branches, on forces from r²SCAN+U", "program": "The DFT code, phono3py 4.13 and FourPhonon 1.3, with our own scripts for the force constants", "known_error": "In our test of r²SCAN near 300 K on 44 crystals that are bonded in three dimensions, it lay typically 13% above single crystals' measured values and 50% above polycrystals', and one in ten was off by a factor of 2. None of those was a metal or a magnet, or held hydrogen."}, "notes": ["The conductivity is a mean over directions, for the perfect lattice as it is at 0 K, whether or not that survives to this temperature.", "The force constants were fitted to the forces in 118 randomly displaced supercells, with Born charges found by perturbation theory with PBEsol+U, on the crystal as relaxed in that, with a U of 3.9 eV on Mn.", "The forces are those of the antiferromagnetic state that was calculated, at 0 K. Heat that the spins carry is left out, and so is their scattering of phonons. That scattering would lower the lattice's part, above all where the spins are disordered. In our test at 300 K, MnF₂, MnO and MnTe, and NiO and Fe₂O₃ with a U, came out at 0.7 to 1.4 times their measured conductivities, but Cr₂O₃ at 3.4 times.", "The strongest bonds set the cubic forces' share, which says little of a loosely held atom.", "The carriers' medians are weighted by the heat that each mode carries, and that of the free path needn't be the product of the other two. These medians follow whichever modes still carry the heat, so more scattering can raise them.", "The carriers' speed along a direction is only its part that way, and the figures that name no direction are of the mean.", "Branches are counted from the lowest at each wavevector.", "The phonons' mesh has 750 wavevectors, and a listed mode's share of the heat is that of all its equivalent wavevectors together. The modes nearest Γ also stand for the longer waves that the mesh misses, so their shares, and those of the lowest frequencies, depend on the mesh.", "Tunnelling between branches is in the conductivity, and is left out of the shares of the heat and of the medians.", "The grains' walls are taken to scatter every phonon. The values by axis within one grain include tunnelling.", "An element's sites are numbered in the order in which the structure lists them.", "The heat capacity and the diffusivity too are the vibrations' alone.", "Wavevectors q are in the reciprocal axes of the conventional cell.", "The remaining notes are on the crystal's structure and ground state.", "In our tests on oxides, the gap in r²SCAN with a U missed measured ones by 0.5 eV on average, and was about as often too wide as too narrow.", "r²SCAN+U can choose the wrong magnetic order, or give one to a crystal that really has none."], "caution": "The crystal's structure or ground state is in some doubt; see the notes after the results.", "values": {"conductivity_W_per_m_K": 24, "conductivity_by_axis_W_per_m_K": {"a": 14, "b": 14, "c": 44}, "isotopically_pure_conductivity_W_per_m_K": 24, "conductivity_in_100_nm_grains_W_per_m_K": 15, "conductivity_by_axis_within_one_100_nm_grain_W_per_m_K": {"a": 7.5, "b": 7.5, "c": 30}, "frequency_below_which_heat_is_carried_in_100_nm_grains_cm-1": {"50%": 156, "90%": 337}, "percent_of_heat_by_the_lowest_three_branches_in_100_nm_grains": 56, "lattice_thermal_diffusivity_mm2_per_s": 7.4, "isochoric_heat_capacity_MJ_per_m3_K": 3.31, "heat_carriers": {"median_free_path_nm": 49, "median_speed_km_per_s": 4.5, "median_lifetime_ps": 9.8, "percent_of_heat_capacity_that_carries_half_the_heat": 1.4}, "heat_carriers_along_the_best_direction": {"median_speed_km_per_s": 4.1, "median_lifetime_ps": 7.1, "percent_of_heat_capacity_that_carries_half_the_heat": 1.8}, "heat_carriers_along_the_worst_direction": {"median_speed_km_per_s": 3.1, "median_lifetime_ps": 17, "percent_of_heat_capacity_that_carries_half_the_heat": 0.34}, "frequency_below_which_heat_is_carried_cm-1": {"50%": 113, "90%": 283}, "percent_of_heat_by_frequency_cm-1": {"0 to 50": 21, "50 to 100": 26, "100 to 150": 15, "150 to 200": 15, "200 to 250": 9, "250 to 300": 5, "300 to 350": 3, "350 to 400": 3, "over 400": 2}, "percent_of_heat_by_branch": {"1": 25, "2": 23, "3": 23, "4": 5, "5": 6, "6": 3, "7 to 36": 16}, "modes_that_carry_the_most_heat": [{"branch": 3, "at": "q = (1/5, 0, 1/15)", "equivalent_wavevectors": 8, "frequency_cm-1": 86, "speed_km_per_s": 8.7, "lifetime_ps": 21, "percent_of_heat": 3.6}, {"branch": 1, "at": "q = (1/5, 0, 0)", "equivalent_wavevectors": 4, "frequency_cm-1": 22, "speed_km_per_s": 4.2, "lifetime_ps": 150, "percent_of_heat": 3.3}, {"branch": 3, "at": "q = (1/5, 0, 0)", "equivalent_wavevectors": 4, "frequency_cm-1": 43, "speed_km_per_s": 6.4, "lifetime_ps": 57, "percent_of_heat": 2.9}, {"branch": 2, "at": "q = (1/5, 0, 0)", "equivalent_wavevectors": 4, "frequency_cm-1": 32, "speed_km_per_s": 4.6, "lifetime_ps": 98, "percent_of_heat": 2.6}, {"branch": 1, "at": "q = (1/5, 0, 1/15)", "equivalent_wavevectors": 8, "frequency_cm-1": 42, "speed_km_per_s": 4.6, "lifetime_ps": 53, "percent_of_heat": 2.6}, {"branch": 2, "at": "q = (1/5, 0, 1/15)", "equivalent_wavevectors": 8, "frequency_cm-1": 46, "speed_km_per_s": 4.7, "lifetime_ps": 50, "percent_of_heat": 2.5}, {"branch": 3, "at": "q = (0, 0, 1/15)", "equivalent_wavevectors": 2, "frequency_cm-1": 74, "speed_km_per_s": 9.4, "lifetime_ps": 32, "percent_of_heat": 2.0}, {"branch": 3, "at": "q = (1/5, 1/5, 1/15)", "equivalent_wavevectors": 8, "frequency_cm-1": 97, "speed_km_per_s": 8.0, "lifetime_ps": 14, "percent_of_heat": 1.8}], "heat_capacity_weighted_anharmonic_linewidth_percent_of_frequency": 1.1, "cubic_forces_at_classical_thermal_displacements_percent_of_harmonic": 18, "four_phonon_percent_of_heat_carrying_phonons_scattering": 6, "tunnelling_percent_of_conductivity": 2}, "structure": {"cell": {"a": 9.717, "c": 2.863}, "sites": [["Mn", "8h", 0.1513, 0.3323, 0], ["O", "8h", 0.0426, 0.6624, 0], ["O", "8h", 0.2966, 0.6555, 0]], "relaxed_in": "r²SCAN+U (U = 1.7 eV on Mn)", "starting_structure": "a calculated one from the Materials Project"}, "ground_state": {"method": "r²SCAN+U", "program": "dft", "energy_above_hull_meV_per_atom": 8, "magnetic_order": "antiferromagnetic"}, "notes_on_the_results": {"notes": ["The conductivity would be 7% higher without four-phonon scattering, and 4% lower in the relaxation-time approximation.", "Our own correction for the longest sound waves, which phono3py's mesh samples poorly, gives 11% of the conductivity.", "By the fitted force constants, the lowest optical mode at Γ is 170 cm⁻¹, moving the atoms mostly along c, with 74% of its kinetic energy on Mn and 26% on O (19% on O2); and the lowest mode of the waves that double the cell, at q = (1/2, 1/2, 0), is 61 cm⁻¹, moving the atoms mostly perpendicular to c, with 59% of its kinetic energy on Mn and 41% on O (26% on O1 and 14% on O2). A mode can be low because its atoms are heavy, so these shares needn't show which atom is held most loosely.", "A separate calculation of its harmonic spectrum, by frozen waves, found no imaginary mode at its own wavevectors.", "The remaining notes are on the crystal's structure and ground state.", "The crystal lies 8 meV per atom above another structure of this formula, a measured one (COD 1514234) in space group P4_2/mnm."]}, "run_times": {"this_property": ["Drawing of randomly displaced supercells: 2 s on 4 vCPUs (AMD EPYC).", "r²SCAN+U single point, 122 runs (spin-polarised): from 10 s (60 atoms, 2×2×2 k-mesh) to 43 s (60 atoms, 18 k-points) on 16 vCPUs (AMD EPYC), summing to 44 min.", "PBEsol+U single point (12 atoms, 81 k-points, spin-polarised): 9 s on 4 vCPUs (AMD EPYC).", "PBEsol+U single point (12 atoms, 324 k-points, spin-polarised): 8 s on 16 vCPUs (AMD EPYC).", "PBEsol+U relaxation (12 atoms, 81 k-points, spin-polarised, 5 steps): 10 s on 16 vCPUs (AMD EPYC).", "PBEsol+U single point with band energies, 2 runs (12 atoms, 324 k-points, spin-polarised): 11 s (bands at 91 k-points) and 15 s (bands at 145 k-points) on 16 vCPUs (AMD EPYC).", "PBEsol+U DFPT permittivity and Born charges with their ground state (12 atoms, 135 k-points, further k-points of its own for the field's response, spin-polarised): 28 s on 16 vCPUs (AMD EPYC).", "phono3py and FourPhonon, phonon Boltzmann transport with three-phonon scattering and randomly sampled four-phonon processes, after a fit of force constants to given forces (12 atoms, 750 three-phonon q-points): 3.2 min on 16 vCPUs (AMD EPYC).", "Together these used 13 vCPU-hours."]}}